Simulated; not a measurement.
{"formula": "C4H13GaN2", "space_group": "P-1", "property": "refractive index and optical absorption", "method": {"name": "r²SCAN+rVV10 by independent particles, moved to HSE06's gap, without excitons, local fields, phonons or spin–orbit coupling", "program": "dft", "known_error": "In our tests on three crystals of molecules or rare-gas atoms the refractive index was 6 to 9% too high, partly because their relaxed cells are denser than the measured ones."}, "notes": ["The onsets rest on HSE06's gap, which is too narrow in such crystals, and leave out excitons, which lower a real edge and so take back much of that error, or reverse it. In our two tests, that gap lay 0.3 and 0.4 eV above the measured edge of absorption.", "The remaining notes are on the crystal's structure and ground state.", "Another structure of this formula may hold other molecules, as an isomer does, and then isn't a form of the same compound.", "In a crystal of molecules, the gap in r²SCAN+rVV10 was typically 35 to 45% narrower than by G₀W₀ in our tests."], "values": {"refractive_index_at_long_wavelengths": 1.59, "electronic_permittivity": 2.54, "refractive_index_at_589_nm": 1.61, "refractive_index_at_589_nm_by_polarisation": {"at 18° from b": 1.6, "at 38° from c": 1.6, "at 35° from a": 1.64}, "birefringence_at_long_wavelengths": 0.041, "birefringence_at_589_nm": 0.046, "abbe_number": 51, "onset_of_direct_absorption_at_1_per_μm_eV": 5.57, "onset_above_band_gap_eV": 0.12, "onset_of_direct_absorption_at_10_per_μm_eV": 6.56, "direct_absorption_at_589_nm_per_μm": 0, "efficiency_of_an_ideal_solar_cell_0.5_μm_thick_by_direct_absorption_percent": 0.0}, "structure": {"cell": {"a": 6.48, "b": 7.774, "c": 8.055, "alpha": 113.5, "beta": 95.97, "gamma": 105.91}, "sites": [["N", "2i", 0.1262, 0.0295, 0.3298], ["N", "2i", 0.1514, 0.0366, 0.1568], ["H", "2i", 0.099, 0.7292, 0.2356], ["H", "2i", 0.1544, 0.6466, 0.6287], ["H", "2i", 0.2005, 0.4924, 0.9993], ["H", "2i", 0.1966, 0.3384, 0.4746], ["H", "2i", 0.1939, 0.8791, 0.4802], ["H", "2i", 0.2393, 0.2186, 0.6152], ["H", "2i", 0.3177, 0.0811, 0.1616], ["H", "2i", 0.3293, 0.695, 0.8374], ["H", "2i", 0.3176, 0.895, 0.7864], ["H", "2i", 0.3364, 0.3169, 0.9559], ["H", "2i", 0.3753, 0.4983, 0.1857], ["H", "2i", 0.3761, 0.9003, 0.3318], ["H", "2i", 0.4335, 0.2651, 0.4822], ["Ga", "2i", 0.0115, 0.2089, 0.0871], ["C", "2i", 0.2195, 0.7506, 0.7766], ["C", "2i", 0.2037, 0.8761, 0.3447], ["C", "2i", 0.2528, 0.3988, 0.0534], ["C", "2i", 0.2566, 0.2236, 0.4838]], "relaxed_in": "r²SCAN+rVV10", "starting_structure": "a measured one from the Crystallography Open Database"}, "ground_state": {"method": "r²SCAN+rVV10", "program": "dft", "energy_above_hull_meV_per_atom": 174, "magnetic_order": "none"}, "notes_on_the_results": {"notes": ["Every transition is moved up by 1.06 eV, which makes the least direct gap 5.45 eV, as in HSE06. That is also its band gap.", "The transition across r²SCAN+rVV10's least direct gap, at Γ, is weak: its Kane energy 2|p|²/m is 0.57 eV, as a mean over polarisations. The first transition at that point whose mean Kane energy is 1 eV or more lies 1.13 eV higher.", "Some polarisation reaches 1 per μm at 5.47 eV, and at 6.48 eV all of them do, a spread of 1.01 eV. The first polarisation lies at 9° from a and the last at 26° from c, 79° apart.", "The remaining notes are on the crystal's structure and ground state.", "Its volume ends 10% smaller than in the measured structure from which it began. The calculation leaves out thermal and zero-point expansion.", "Another structure of this formula, one from the Materials Project in space group P-1 too but with its atoms arranged differently, lies 15 meV per atom below the crystal."]}, "run_times": {"this_property": ["HSE06 single point with band energies (40 atoms, 3×3×3 k-mesh, bands at 7 k-points): 28 s on 16 vCPUs (Intel Xeon).", "r²SCAN+rVV10 single point with independent-particle optics (40 atoms, 60 k-points, 142 bands, k·p interpolation between the k-points): 38 s on 16 vCPUs (Intel Xeon).", "r²SCAN+rVV10 single point with independent-particle optics (40 atoms, 60 k-points, 1 k-point for the optics, 59 empty bands): 24 s on 16 vCPUs (Intel Xeon).", "Together these used 24 vCPU-minutes."]}}